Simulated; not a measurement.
{"formula": "GaTe", "space_group": "C2/m", "property": "sound speeds, the Debye temperature, and rough estimates of the thermal conductivity", "method": {"name": "Christoffel's equation for sound, starting from the crystal as relaxed in r²SCAN+D3", "program": "dft", "run_in": "r²SCAN+D3", "by_quantity": ["Debye temperature, longitudinal speed of sound, transverse speed of sound: r²SCAN+D3, from the elastic constants"], "in_general": "The elastic constants, from strained cells in the ground state's own method, give the speeds and the Debye temperature. Cahill's model gives the conductivity of a glass, and Slack's formula a rough one for the crystal, with no scattering calculated and the anharmonicity guessed from Poisson's ratio. In our test on 51 measured crystals, with r²SCAN's elastic constants, Slack's was typically off by a factor of 2.6, either way. The ground state's own program gives the stresses. Our own scripts fit the elastic constants to them, and apply the published formulas."}, "values": {"longitudinal_sound_speed_of_a_polycrystal_in_km/s": 2.82, "shear_sound_speed_of_a_polycrystal_in_km/s": 1.65, "Debye_mean_of_the_sound_speeds_in_km/s": 1.72, "highest_sound_speed_in_any_direction_in_km/s": 3.85, "lowest_sound_speed_in_any_direction_in_km/s": 1.09, "acoustic_impedance_of_a_polycrystal_in_MRayl": 15.1, "Debye_temperature_from_the_elastic_constants_in_K": 164, "least_lattice_thermal_conductivity_at_300_K_by_Cahill's_model_in_W/(m_K)": 0.34, "lattice_thermal_conductivity_at_300_K_by_Slack's_formula_in_W/(m_K)": 1.4}, "structure": {"cell": {"a": 17.629, "b": 4.083, "c": 10.552, "beta": 105.4}, "sites": [["Ga", "4i", 0.0628, 0, 0.0825], ["Ga", "4i", 0.2606, 0, 0.6986], ["Ga", "4i", 0.3623, 0, 0.5832], ["Te", "4i", 0.0411, 0, 0.3251], ["Te", "4i", 0.339, 0, 0.3253], ["Te", "4i", 0.3453, 0, 0.9479]], "relaxed_in": "r²SCAN+D3", "starting_structure": "a measured one from the Crystallography Open Database"}, "notes_on_the_results": {"notes": ["Sound, from the elastic constants by the DFT code's r²SCAN+D3: in a polycrystal 2.82 km/s lengthwise and 1.65 in shear, from a bulk modulus of 23.0 GPa, a shear modulus of 14.7 GPa and a density of 5.37 g/cm³. Its acoustic impedance is 15.1 MRayl.", "The three waves' speeds in km/s are 2.39, 1.83 and 1.38 along a; 3.85, 2.16 and 1.09 along b; 3.14, 1.36 and 1.30 along c. Over all directions they range from 1.09 to 3.85.", "Debye temperature: 164 K, from a mean speed of 1.72 km/s, which is over the single crystal's directions and weights the slowest waves most.", "Cahill's model gives 0.34 W/(m K) at 300 K for the conductivity that its lattice would have as a glass, which is roughly the least that it could have.", "Slack's formula gives 1.4 W/(m K) at 300 K, for 12 atoms in the primitive cell and a Grüneisen parameter of 1.44, which is only guessed from Poisson's ratio, 0.24. No scattering of phonons was calculated."]}, "run_times": {"this_calculation": ["r²SCAN+D3 relaxation in a fixed cell for the elastic constants, 9 runs (12 atoms, 60 k-points): from 20 s (3 steps) to 1.8 min (5 steps) on 16 vCPUs (Intel Xeon), summing to 9.6 min."]}}